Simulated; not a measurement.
{"what": "Modifying a surface, as before an etch: added O, on bare Cu(111)", "coverage": "9 O atoms in the cell, which is 13.7 per nm², or 3/4 for each (1×1) cell of the unreconstructed face", "series": "The coverage changes, through 1, 3, 4, 6, 9, 12 and 18 in the cell.", "method": "Plane-wave PAW DFT in our DFT code, with a smooth cutoff centred on 570 eV, a shifted 4×4 mesh, a dipole correction, and Gaussian smearing of 0.2 eV, extrapolated to zero. Slabs and gases were relaxed in r²SCAN+rVV10. RPBE and rev-vdW-DF2 are single points on the r²SCAN+rVV10 structures and lattice, and of those only rev-vdW-DF2 has dispersion. The cell keeps the untreated lattice, so a modified layer can be strained. Energies have no zero-point, thermal or spin–orbit terms, and none is a barrier. Each slab's energy had a search for lower electronic states, spin-polarised ones included. Each gas is the lowest of a few shapes, in each functional's own lowest spin, which needn't be the measured ground state.", "starting_surface": "Cu₆₀, over 65.9 Å². The slab was cut from the bulk crystal, with 5 atomic layers. The lowest 2 are held at the bulk's places.", "search": "Basin hopping with short anneals, on the learned potentials PET-MAD-XS and PET-MAD-S (1.6), which have no spin, tried 8,055 structures, with the added atoms on the surface, in its bonds and beneath it. From the lowest, 200 more were tried on another learned potential. The lowest structures on like materials, at a lower coverage (repeated at other sites) and with other added elements were also tried here, first on a learned potential. The surface's own atoms could move, but none was added or lost. A structure didn't count if a molecule had come off, if two like added atoms had bonded, if one lay among the held atoms, or if it stood over 6 Å above the starting top. DFT calculated 19 of them and relaxed 9, with PET-MAD-S choosing the optimiser's steps. DFT ranked them without spin, apart from the few that had a search for lower states, and then tried 18 of the others again with spin. The lowest in this cell needn't be the real surface's form, nor one that it can reach.", "known_errors": "This kind's check against measurements passed for structures, and missed for energies and levels. In r²SCAN+rVV10, 25 bond lengths of adatoms on metals, Si and Ge were off by a mean 1.3% (0.03 Å), and the commonest site was right in all 30 layers, though for I on Ni(100) the lowest structure was a rebuilt one, and not the measured overlayer. It overbound H, O, Cl and I on metals by a mean 12% of the bond to the free atom (0.41 eV in 14 cases, against a mark of 8%), and by 28% in the four with a halogen. On those 14, rev-vdW-DF2 erred by 12% and RPBE by 5%. They take the lowest calculated coverage, which can be below the measured one. In r²SCAN+rVV10, eight changes of a work function, ionisation energy or electron affinity were off by a mean 38% (0.51 eV, against a mark of 25%), and 11 of 12 measured signs were right. The largest error was 87% (2.6 eV), for O on diamond, where the search found a rebuilt layer that the real surface needn't have. Against nine measured enthalpies of reactions among main-group gases, the bare electronic energies were off by a mean 2% (0.16 eV) in r²SCAN+rVV10, 8% in RPBE, 5% in rev-vdW-DF2 and 2% in HSE06. Against four of tungsten's fluorides, which also lack spin–orbit coupling, r²SCAN+rVV10 overbound by a mean 7% (0.9 eV). Removal energies haven't been checked against measurements, and aren't etch rates. They can jump by several eV between coverages, with how well the hole heals. Of about 1,600 whose remaining atoms another calculation also reached, a fifth were over 10% lower with the rest in its lowest known form. RPBE's removal energies can be far below the others'. In one test each on Si, TiN and HfO₂, relaxing the slabs in RPBE at its own volume raised them by 1, 5 and 19% (up to 0.65 eV), which closed under a fifth of that difference. A second search, twice as hard and from another seed, ended over 0.05 eV a cell above or below the first in 3 of 78 plain overlayers, and in 33 of 76 rebuilt layers. Those 33 differed by a median 3% of the mean reaction energy (0.04 eV), and four by over 10%. On the same structures and one k-point, VASP differed from our DFT code by a mean 0.7% in both 173 reaction energies (0.01 eV) and 100 removal energies (0.03 eV). Lower structures can still have been missed. A rebuilt layer's shift of levels depends on the structure that its search ended in, which all the methods share. In 76 such layers a second search moved it by a mean 22% (0.24 eV) in r²SCAN+rVV10, and by up to 2 eV, with a change of sign. It moved 78 plain overlayers' shifts by a mean 4%, and seven of those by 0.05 to 0.5 eV.", "doubts": ["Some of these results are doubtful; see the notes after them."], "lowest_structure_in_r²SCAN+rVV10": "Back bonds broken in the cell: 36. Added atoms that lie beneath a neighbour: 7. Atoms other than H, N, O, S and halogens that lie over 1.2 Å from the starting places that they best match: 5 Cu (up to 2.7 Å; 4 lifted by over 1.5 Å, and at most 2.4). New bonds among the surface's own atoms: 3 Cu–Cu.", "reaction_energies_eV (negative is downhill)": [{"reaction": "1/2 O₂(g) → O(surface)", "mean_from_the_starting_surface": {"r²SCAN+rVV10": -1.61, "RPBE": -0.98, "rev-vdW-DF2": -1.46}, "methods_on_its_sign": "they agree", "mean_from_6_to_9_in_the_cell": {"r²SCAN+rVV10": -1.43, "RPBE": -0.68, "rev-vdW-DF2": -1.24}}, {"reaction": "O(g) → O(surface)", "mean_from_the_starting_surface": {"r²SCAN+rVV10": -4.45, "RPBE": -3.88, "rev-vdW-DF2": -4.55}, "methods_on_its_sign": "they agree"}, {"reaction": "H₂O(g) → O(surface) + H₂(g)", "mean_from_the_starting_surface": {"r²SCAN+rVV10": 0.87, "RPBE": 1.38, "rev-vdW-DF2": 0.96}, "methods_on_its_sign": "they agree"}], "taking_off_an_atom": {"about": "The energy to take one atom of the surface into the gas, alone or with ligands from within 5 Å. PET-MAD-S ranked up to 12 unlike atoms that have enough within that reach, mostly with only their own and the nearest others, and DFT relaxed what the easiest of those left behind. That had no further search, so each value is an upper bound on its reaction's energy in this cell. A lone atom was taken from a modified site. Bonds and moves are net changes, since a like atom can drop into the hole. Only these products were tried.", "from_this_surface": [{"leaves_as": "Cu(g)", "its_unpaired_electrons_in_r²SCAN+rVV10": 1, "energy_eV": {"r²SCAN+rVV10": 4.38, "RPBE": 3.22, "rev-vdW-DF2": 3.85}, "methods_on_the_sign": "they agree", "bonds_cut": {"Cu–Cu": 5, "Cu–O": 3}, "net_bonds_gained_by_the_rest": {"Cu–O": 1, "Cu–Cu": -1}, "atoms_tried": 12, "largest_move_of_the_rest_Å": 1.16}, {"leaves_as": "CuO(g)", "its_unpaired_electrons_in_r²SCAN+rVV10": 1, "energy_eV": {"r²SCAN+rVV10": 5.67, "RPBE": 3.8, "rev-vdW-DF2": 4.94}, "methods_on_the_sign": "they agree", "bonds_cut": {"Cu–Cu": 5, "Cu–O": 4}, "net_bonds_gained_by_the_rest": {"Cu–Cu": 1, "Cu–O": 2}, "its_ligands": "It had 1 of its 1 ligand already.", "atoms_tried": 12, "largest_move_of_the_rest_Å": 1.18, "doubts": ["Some of these results are doubtful; see the notes after them."], "notes_on_the_results": {"doubts": ["It's magnetic in r²SCAN+rVV10 (0.6 μB over all atoms) but hardly or not at all in RPBE, so that may be r²SCAN's known excess of magnetism."]}}], "from_the_starting_surface": [{"leaves_as": "Cu(g)", "its_unpaired_electrons_in_r²SCAN+rVV10": 1, "energy_eV": {"r²SCAN+rVV10": 5.08, "RPBE": 3.77, "rev-vdW-DF2": 4.41}, "methods_on_the_sign": "they agree", "bonds_cut": {"Cu–Cu": 9}, "atoms_tried": 1, "largest_move_of_the_rest_Å": 0.04}]}, "the_modified_layer": {"about": "All in r²SCAN+rVV10, as means over each group. For the surface's own atoms, two numbers are the values before and after the modification. Bonds are judged by distance. A back bond joins two of the starting surface's atoms, other than H and terminal groups, and counts as broken once it's 25% longer or another atom has gone into it. ICOHP (more negative for a stronger covalent bond, and not a bond energy) and the bond order ICOBI come from our DFT code's own, still provisional projection, and compare only between bonds of the same elements. Bader's charges are left out where their basins are in doubt. Löwdin's depend on the projection, and show only trends.", "added_atoms": [{"atoms": "7 O, bonded to 4 Cu, with at least one of those over 0.6 Å above it", "height_over_those_Å": 0.42, "Bader_charge_e": -1.12, "Löwdin_charge_e": -1.04, "O–Cu": {"length_Å": 1.911, "range_Å": [1.82, 2.11], "ICOHP_eV": -2.28, "ICOBI": 0.27}}, {"atoms": "2 O, bonded to 3 Cu", "height_over_those_Å": 0.8, "Bader_charge_e": -1.05, "Löwdin_charge_e": -0.98, "O–Cu": {"length_Å": 1.823, "range_Å": [1.8, 1.85], "ICOHP_eV": -3.1, "ICOBI": 0.41}}], "lowest_and_highest_added_atom_over_the_starting_top_Å": [-0.8, 3.28], "mean_distance_to_the_nearest_like_added_atom_Å": {"O": 2.97}, "the_surface's_atoms": [{"atoms": "10 Cu, bonded to 1 O of the added atoms", "rise_Å": 0.0, "Bader_charge_e": [0.02, 0.22], "change_of_Löwdin_charge_e": 0.18, "back_bonds_an_atom": {"before": 11.7, "kept": 9.8, "broken": 1.9, "new": {"Cu": 0.2}}, "kept_back_bonds": {"to": "Cu", "length_Å": [2.515, 2.543], "ICOHP_eV": [-0.83, -0.77], "ICOBI": [0.104, 0.103]}}, {"atoms": "6 Cu, bonded to 2 O of the added atoms", "rise_Å": 0.39, "Bader_charge_e": [-0.03, 0.65], "change_of_Löwdin_charge_e": 0.52, "back_bonds_an_atom": {"before": 9.0, "kept": 5.2, "broken": 3.8, "new": {"Cu": 0.2}}, "kept_back_bonds": {"to": "Cu", "length_Å": [2.513, 2.703], "ICOHP_eV": [-0.85, -0.47], "ICOBI": [0.122, 0.067]}}, {"atoms": "3 lifted Cu, bonded to 2 O of the added atoms", "rise_Å": 2.39, "Bader_charge_e": [-0.03, 0.65], "change_of_Löwdin_charge_e": 0.51, "back_bonds_an_atom": {"before": 9.0, "kept": 3.7, "broken": 5.3, "new": {"Cu": 0.7}}, "kept_back_bonds": {"to": "Cu", "length_Å": [2.518, 2.701], "ICOHP_eV": [-0.92, -0.36], "ICOBI": [0.134, 0.061]}}, {"atoms": "1 Cu, bonded to 3 O of the added atoms", "rise_Å": 0.06, "Bader_charge_e": [-0.03, 0.73], "change_of_Löwdin_charge_e": 0.63, "back_bonds_an_atom": {"before": 9.0, "kept": 6.0, "broken": 3.0}, "kept_back_bonds": {"to": "Cu", "length_Å": [2.513, 2.671], "ICOHP_eV": [-0.86, -0.48], "ICOBI": [0.123, 0.066]}}, {"atoms": "1 lifted Cu, bonded to 3 O of the added atoms", "rise_Å": 1.57, "Bader_charge_e": [-0.03, 0.96], "change_of_Löwdin_charge_e": 0.81, "size_of_the_Hirshfeld_moment_μB": [0, 0.33], "back_bonds_an_atom": {"before": 9.0, "kept": 2.0, "broken": 7.0, "new": {"Cu": 1.0}}, "kept_back_bonds": {"to": "Cu", "length_Å": [2.518, 2.686], "ICOHP_eV": [-0.92, -0.28], "ICOBI": [0.134, 0.045]}}], "broken_back_bonds_in_the_cell": 36, "the_cell's_net_and_summed_absolute_moments_μB": {"after": [0.85, 0.8]}}, "levels_eV": {"work_function_before_and_after": {"r²SCAN+rVV10": [4.95, 5.23], "RPBE": [4.66, 4.93], "rev-vdW-DF2": [5.06, 5.41]}, "its_change": {"r²SCAN+rVV10": 0.28, "RPBE": 0.27, "rev-vdW-DF2": 0.35}}, "other_structures": {"others_that_r²SCAN+rVV10_relaxed_to_within_0.01_to_0.2_eV_a_cell": 5}, "structure": {"about": "Relaxed in r²SCAN+rVV10, in Cartesian Å, and without its 36 deepest atoms.", "cell": [[8.721, 0.0, 0.0], [-4.36, 7.553, 0.0], [0.0, 0.0, 28.0]], "added": ["O -0.66 6.92 13.47", "O 3.44 2.59 11.82", "O 1.94 5.19 11.65", "O 5.51 5.12 11.59", "O 5.89 1.26 11.03", "O 0.69 0.87 10.12", "O -0.57 3.33 9.76", "O -0.78 6.36 9.49", "O 3.71 3.82 9.39"], "others": ["Cu 3.60 0.97 12.64", "Cu -1.94 6.03 12.56", "Cu 0.65 6.12 12.54", "Cu 3.70 4.56 11.76", "Cu 2.02 1.88 10.88", "Cu -3.58 6.69 10.69", "Cu 0.76 4.19 10.67", "Cu -1.98 4.27 10.51", "Cu 7.59 1.12 10.41", "Cu 0.35 7.55 10.35", "Cu 4.79 2.53 10.25", "Cu 2.56 6.31 10.19", "Cu 2.88 2.48 8.23", "Cu 0.79 6.26 8.21", "Cu 2.90 0.05 8.18", "Cu 0.72 1.22 8.17", "Cu 7.24 2.49 8.15", "Cu 0.72 3.75 8.15", "Cu 5.18 3.80 8.13", "Cu -1.48 5.07 8.13", "Cu 2.89 7.55 8.12", "Cu 2.89 5.05 8.12", "Cu 5.05 6.29 8.12", "Cu 5.10 1.25 8.11"]}, "notes_on_the_results": {"doubts": ["It's magnetic in r²SCAN+rVV10 (0.8 μB over all atoms) but hardly or not at all in rev-vdW-DF2, so that may be r²SCAN's known excess of magnetism."]}, "run_times": ["r²SCAN+rVV10 relaxation of the starting surface in our DFT code, with other functionals' single points (60 atoms): 831 s on 16 vCPUs (AMD EPYC).", "r²SCAN+rVV10 relaxations of a gas in our DFT code, with other functionals' single points, 6 runs (1 to 3 atoms): 29 to 800 s each on 8 vCPUs (AMD EPYC).", "relaxations with the treatment undone, on the learned potential PET-MAD-S (1.6): 35 s on 32 vCPUs (AMD EPYC).", "r²SCAN+rVV10 relaxations of the surfaces that products leave behind, in our DFT code, with other functionals' single points, 2 runs (59 to 68 atoms): 465 to 1,426 s each on 32 vCPUs (AMD EPYC).", "basin hopping on the learned potentials PET-MAD-XS and PET-MAD-S (1.6), 2 runs (69 atoms): 1,302 to 1,524 s each on 16 vCPUs (AMD EPYC, Intel Xeon).", "random changes to structures, with no calculation: 6 s on 4 vCPUs (Intel Xeon).", "relaxations with a learned potential, and not DFT, 4 runs (69 atoms): 1 to 28 s each on one shared H100.", "r²SCAN+rVV10 relaxations of a coverage's candidates in our DFT code, with other functionals' single points, 2 runs (69 atoms): 2,059 to 4,908 s each on 32 vCPUs (AMD EPYC)."]}